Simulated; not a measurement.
{"formula": "NbRhP", "space_group": "P-62m", "property": "Bader charges", "method": {"name": "r²SCAN, with Bader's analysis of the density", "program": "our DFT code", "known_error": "In our tests on over 100 crystals, our DFT code's and VASP's mean charges of an element differed by 0.01 e in the median, and by about 0.3 e at most, in perchlorates, where our DFT code's match a calculation with all the electrons."}, "notes": ["Sites are numbered by element in the order of the structure's list, and are given only where an element's atoms differ by 0.05 e or more.", "A Bader charge is not an oxidation state: in a salt it's usually smaller, and in an alloy it also counts how the atoms share the space.", "Our own script averages the atoms' charges, and gives any maximum of the density on a bond between two like atoms of a non-metal or metalloid to those atoms.", "Electrons between the atoms, as in an electride, count as an atom's unless the density has a maximum there."], "caution": "The crystal's structure or ground state is in some doubt; see the notes after the results.", "structure": {"cell": {"a": 6.255, "c": 3.793}, "sites": [["Nb", "3f", 0.4021, 0, 0], ["Rh", "3g", 0.7339, 0, 0.5], ["P", "1a", 0, 0, 0], ["P", "2d", "1/3", "2/3", 0.5]], "relaxed_in": "r²SCAN", "starting_structure": "a calculated one from the Open Quantum Materials Database"}, "values": {"mean_charges_e": {"Nb": 1.36, "Rh": -0.52, "P": -0.84}, "charges_of_unlike_sites_e": {"P1": -0.71, "P2": -0.9}, "mean_basin_volumes_Å3": {"Nb": 13.0, "Rh": 15.3, "P": 14.5}}, "ground_state": {"method": "r²SCAN", "program": "our DFT code", "energy_above_hull_meV_per_atom": 26, "magnetic_order": "none"}, "notes_on_the_results": {"notes": ["The remaining notes are on the crystal's structure and ground state.", "The crystal lies 26 meV per atom above another structure of this formula, one from the Materials Project in space group Pnma."]}, "run_times": {"this_property": ["Our DFT code, r²SCAN single point with Bader charges (9 atoms, 832 k-points): 36 s on 4 vCPUs (Intel Xeon)."]}}